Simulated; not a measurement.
{"formula": "Fe2ZrAl", "space_group": "Fm-3m", "property": "Bader charges", "method": {"name": "r²SCAN, with Bader's analysis of the density", "program": "our DFT code", "known_error": "In our tests on over 100 crystals, our DFT code's and VASP's mean charges of an element differed by 0.01 e in the median, and by about 0.3 e at most, in perchlorates, where our DFT code's match a calculation with all the electrons."}, "notes": ["A Bader charge is not an oxidation state: in a salt it's usually smaller, and in an alloy it also counts how the atoms share the space.", "Our own script averages the atoms' charges, and gives any maximum of the density on a bond between two like atoms of a non-metal or metalloid to those atoms.", "Electrons between the atoms, as in an electride, count as an atom's unless the density has a maximum there.", "The remaining notes are on the crystal's structure and ground state.", "r²SCAN puts the magnetic metals Cr, Fe and Co too low in energy beside many of their compounds, so one that has been made can seem unstable, most of all where that element is among its competing phases.", "r²SCAN can give a metal moments that are too large, or that the real one lacks, and can choose the wrong order."], "caution": "The crystal's structure or ground state is in some doubt; see the notes after the results.", "values": {"mean_charges_e": {"Fe": -1.01, "Zr": 1.23, "Al": 0.78}, "mean_basin_volumes_Å3": {"Fe": 17.1, "Zr": 13.8, "Al": 11.2}}, "structure": {"cell": {"a": 6.183}, "sites": [["Fe", "8c", 0.25, 0.25, 0.25], ["Zr", "4a", 0, 0, 0], ["Al", "4b", 0.5, 0.5, 0.5]], "relaxed_in": "r²SCAN", "starting_structure": "a calculated one from the Open Quantum Materials Database"}, "ground_state": {"method": "r²SCAN", "program": "our DFT code", "energy_above_hull_meV_per_atom": 170, "magnetic_order": "antiferromagnetic"}, "notes_on_the_results": {"notes": ["The remaining notes are on the crystal's structure and ground state.", "In its magnetic order, a distortion strains the crystal by up to 1.7%, which is averaged out in the structure that is given."]}, "run_times": {"this_property": ["Our DFT code, r²SCAN single point with Bader charges (8 atoms, 2,048 k-points, spin-polarised): 33 s on 16 vCPUs (Intel Xeon)."]}}